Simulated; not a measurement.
{"formula": "Y2GaAl", "space_group": "Fm-3m", "property": "orbital make-up of the electronic states", "method": {"name": "r²SCAN, with Löwdin's projections of the states", "program": "our DFT code", "known_error": "In our tests on 61 crystals, our DFT code and VASP agreed within 0.05 eV on a centre and 1 point on a share nine times in ten, but another choice of orbitals often changes a share by 10 to 60% of itself, and typically moves a centre by 0.1 eV, or by 0.3 for an early metal's d and 0.7 for a metal's p."}, "notes": ["Our DFT code projects the states on free atoms' orbitals, made orthogonal by Löwdin's method, and our own script averages over energy, so counts and shares are approximate.", "A shell's centre is the mean energy of the middle 80% of its filled states, over all its element's atoms, and its marks are the means around their 10% and 90% points. Its count includes its share of the bonds, so a formally empty shell has one too.", "Energies are from the Fermi level, and states are counted down to −17 eV. A shell may have gaps between its marks, so its centre is a mean and needn't be a level. Weight in a distant band can pull a mark far out, and the centre too.", "Densities of states are of both spins, and are converged to about 5%, except beside narrow peaks and in dips. Those at the Fermi level are averaged over about 0.1 eV, so beside a steep edge they take in its tail.", "The rest of the states lies in shells that aren't named, such as most elements' outer s, or in no orbital, as between the atoms. Most metals' empty p shells aren't projected on, so their neighbours' counts and shares take in part of that weight.", "The d shell of Y is wide enough to take in part of the neighbours' states, so its weight in the filled states and at the Fermi level can be too high."], "values": {"filled_shells": {"Y 4d": {"electrons_per_atom": 2.2, "centre_eV": -2.22, "lower_mark_eV": -5.7, "upper_mark_eV": -0.4}, "Ga 4s": {"electrons_per_atom": 1.2, "centre_eV": -6.57, "lower_mark_eV": -7.7, "upper_mark_eV": -3.6}, "Ga 4p": {"electrons_per_atom": 2.2, "centre_eV": -2.34, "lower_mark_eV": -5.0, "upper_mark_eV": -0.9}, "Al 3p": {"electrons_per_atom": 2.1, "centre_eV": -2.15, "lower_mark_eV": -5.2, "upper_mark_eV": -0.7}}, "states_at_the_fermi_level_per_eV_per_atom": 0.37, "mean_states_per_eV_per_atom_in_ranges_from_the_fermi_level": {"−1.5 to 0 eV": 0.53, "−0.3 to 0 eV": 0.35, "0 to 0.3 eV": 0.35, "0 to 1.5 eV": 0.94}, "shares_at_the_fermi_level_percent": {"Y 4d": 62, "Al 3p": 14, "Ga 4p": 10, "Ga 4s": 4, "the rest": 10}, "states_at_the_fermi_level_per_eV_per_atom_of_its_element": {"Y 4d": 0.46, "Ga 4s": 0.058, "Ga 4p": 0.14, "Al 3p": 0.2}}, "structure": {"cell": {"a": 7.173}, "sites": [["Y", "8c", 0.25, 0.25, 0.25], ["Ga", "4a", 0, 0, 0], ["Al", "4b", 0.5, 0.5, 0.5]], "relaxed_in": "r²SCAN", "starting_structure": "a calculated one from the Alexandria database"}, "ground_state": {"method": "r²SCAN", "program": "our DFT code", "energy_above_hull_meV_per_atom": 98, "magnetic_order": "none"}, "notes_on_the_results": {"notes": ["Within 1.5 eV of the Fermi level the density of states, per eV and atom and averaged over about 0.1 eV, is highest (1.58) at +0.90 eV. Within 1.5 eV of the Fermi level it is lowest (0.32) at +0.15 eV.", "The remaining notes are on the crystal's structure and ground state.", "Another structure of this formula, one from Alexandria in space group P2_1/m, lies 94 meV per atom below the crystal."]}, "run_times": {"this_property": ["Our DFT code, r²SCAN single point with density of states (4 atoms, 9×9×9 k-mesh, 16×16×16 k-mesh for the density of states): 18 s on 4 vCPUs (Intel Xeon)."]}}